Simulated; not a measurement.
{"formula": "C17H12BrCl4NO2", "space_group": "P2_1", "property": "orbital make-up of the electronic states", "method": {"name": "r²SCAN+rVV10, with Löwdin's projections of the states", "program": "our DFT code", "known_error": "In our tests on 61 crystals, our DFT code and VASP agreed within 0.05 eV on a centre and 1 point on a share nine times in ten, but another choice of orbitals often changes a share by 10 to 60% of itself, and typically moves a centre by 0.1 eV, or by 0.3 for an early metal's d and 0.7 for a metal's p."}, "notes": ["Our DFT code projects the states on free atoms' orbitals, made orthogonal by Löwdin's method, and our own script averages over energy, so counts and shares are approximate.", "A shell's centre is the mean energy of the middle 80% of its filled states, over all its element's atoms, and its marks are the means around their 10% and 90% points. Its count includes its share of the bonds, so a formally empty shell has one too.", "Energies are from the valence-band top, and states are counted down to −12 eV. A shell may have gaps between its marks, so its centre is a mean and needn't be a level. Weight in a distant band can pull a mark far out, and the centre too.", "The shares of the highest filled and the lowest empty state are means over any states that are degenerate with them. Those within 0.3 eV can differ, since a flatter band nearby can outweigh that state.", "The rest of the states lies in shells that aren't named, such as most elements' outer s, or in no orbital, as between the atoms.", "These states are calculated without spin–orbit coupling, which would split Br 4p.", "The remaining notes are on the crystal's structure and ground state.", "In a crystal of molecules, the gap in r²SCAN+rVV10 was typically 35 to 45% narrower than by G₀W₀ in our tests."], "caution": "Some of these results are doubtful; see the notes after them.", "structure": {"cell": {"a": 5.882, "b": 9.227, "c": 16.504, "beta": 96.02}, "sites": [["C", "2a", 0.0111, 0, 0.229], ["C", "2a", 0.0492, 0.7392, 0.2208], ["C", "2a", 0.0532, 0.2423, 0.098], ["C", "2a", 0.0802, 0.3645, 0.7929], ["C", "2a", 0.0959, 0.1192, 0.0525], ["C", "2a", 0.1201, 0.7494, 0.8438], ["C", "2a", 0.1215, 0.6737, 0.5556], ["C", "2a", 0.1157, 0.2163, 0.483], ["C", "2a", 0.1368, 0.6314, 0.7772], ["C", "2a", 0.1805, 0.3661, 0.0849], ["C", "2a", 0.1951, 0.6955, 0.6992], ["C", "2a", 0.2371, 0.0085, 0.2642], ["C", "2a", 0.2611, 0.1234, 0.9987], ["C", "2a", 0.2723, 0.7503, 0.257], ["C", "2a", 0.32, 0.6499, 0.8475], ["C", "2a", 0.3682, 0.8844, 0.2788], ["C", "2a", 0.3789, 0.253, 0.9931], ["H", "2a", -0.0012, 0.5198, 0.9413], ["H", "2a", 0.026, 0.1343, 0.7945], ["H", "2a", 0.1501, 0.8572, 0.8209], ["H", "2a", 0.1535, 0.4658, 0.1176], ["H", "2a", 0.1874, 0.5885, 0.5188], ["H", "2a", 0.2325, 0.7686, 0.5585], ["H", "2a", 0.2564, 0.3554, 0.8193], ["H", "2a", 0.3052, 0.0294, 0.9645], ["H", "2a", 0.3316, 0.5652, 0.8932], ["H", "2a", 0.3088, 0.1132, 0.283], ["H", "2a", 0.4583, 0.3911, 0.6921], ["H", "2a", 0.4808, 0.6953, 0.8334], ["O", "2a", 0.1037, 0.617, 0.6346], ["O", "2a", 0.3121, 0.8019, 0.6936], ["N", "2a", 0.3405, 0.3723, 0.0332], ["Br", "2a", 0.447, 0.5791, 0.277], ["Cl", "2a", 0.0837, 0.2809, 0.5823], ["Cl", "2a", 0.2321, 0.3535, 0.423], ["Cl", "2a", 0.3058, 0.0653, 0.4898], ["Cl", "2a", 0.4016, 0.7607, 0.0702]], "relaxed_in": "r²SCAN+rVV10", "starting_structure": "a measured one from the Crystallography Open Database"}, "values": {"filled_shells": {"C 2p": {"electrons_per_atom": 2.7, "centre_eV": -4.98, "lower_mark_eV": -9.6, "upper_mark_eV": -1.1}, "H 1s": {"electrons_per_atom": 0.7, "centre_eV": -5.81, "lower_mark_eV": -10.0, "upper_mark_eV": -2.9}, "O 2p": {"electrons_per_atom": 4.4, "centre_eV": -4.08, "lower_mark_eV": -8.2, "upper_mark_eV": -1.4}, "N 2p": {"electrons_per_atom": 3.6, "centre_eV": -3.68, "lower_mark_eV": -10.0, "upper_mark_eV": -0.8}, "Br 4p": {"electrons_per_atom": 5.0, "centre_eV": -1.91, "lower_mark_eV": -5.1, "upper_mark_eV": -0.4}, "Cl 3p": {"electrons_per_atom": 5.1, "centre_eV": -3.02, "lower_mark_eV": -6.7, "upper_mark_eV": -1.6}}, "shares_within_0.3_eV_of_the_valence_band_top_percent": {"C 2p": 67, "Br 4p": 22, "O 2p": 5, "Cl 3p": 4, "H 1s": 1, "the rest": 2}, "shares_within_0.3_eV_of_the_conduction_band_bottom_percent": {"C 2p": 59, "N 2p": 12, "Cl 3p": 11, "O 2p": 2, "H 1s": 1, "the rest": 15}, "shares_of_the_highest_filled_state_percent": {"C 2p": 70, "Br 4p": 14, "Cl 3p": 6, "O 2p": 6, "N 2p": 1, "H 1s": 1, "the rest": 2}, "shares_of_the_lowest_empty_state_percent": {"C 2p": 69, "N 2p": 17, "Cl 3p": 2, "O 2p": 2, "H 1s": 1, "the rest": 7}}, "ground_state": {"method": "r²SCAN+rVV10", "program": "our DFT code", "energy_above_hull_meV_per_atom": 304, "magnetic_order": "none"}, "notes_on_the_results": {"notes": ["What a shell has below the lowest energy that is counted, as in the 2s bands of N, O and F, is left out, so its count can be short. That limit may run through a band here, so the marks and centres of N 2p may depend on it."]}, "run_times": {"this_property": ["Our DFT code, r²SCAN+rVV10 single point with density of states (74 atoms, 45 k-points, 240-point k-mesh for the density of states): 10 min on 16 vCPUs (Intel Xeon)."]}}